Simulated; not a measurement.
{"formula": "BaLaCuSe3", "space_group": "Cmcm", "property": "electronic permittivity and Born charges", "method": {"name": "HSE06 perturbation theory, with the ions held, on the structure from r²SCAN+rVV10", "program": "dft", "known_error": "In our tests of HSE06 on 19 crystals without moments, the electronic permittivity was typically 2% from the measured one, and at worst 35% too low."}, "notes": ["The indices and the reflectance, at normal incidence, hold well below the gap and above the vibrations, and the polarisability is by Clausius and Mossotti's relation. A single permittivity is a mean over directions, and the single index and the reflectance follow from the mean electronic permittivity. The principal indices are listed lowest first, and the birefringence is their spread.", "Tensors have x along a and y in the plane of a and b, and a Born tensor is that of the atom at its site's listed position, with a row for each direction of the field. An element's sites are numbered in the structure's order.", "The structure's stability wasn't tested in HSE06.", "The remaining notes are on the crystal's structure and ground state.", "r²SCAN+rVV10 puts Cu's and Ag's filled d levels too high, so such a compound's gap is typically 0.6 to 1.1 eV too narrow, and can close."], "caution": "Some of these results are doubtful; see the notes after them.", "structure": {"cell": {"a": 4.277, "b": 13.887, "c": 11.127}, "sites": [["Ba", "4c", 0, 0.2545, 0.25], ["La", "4a", 0, 0, 0], ["Cu", "4c", 0, 0.5333, 0.25], ["Se", "4c", 0, 0.9312, 0.25], ["Se", "8f", 0, 0.3606, 0.5731]], "relaxed_in": "r²SCAN+rVV10", "starting_structure": "a calculated one from the Open Quantum Materials Database"}, "values": {"electronic_permittivity": 6.22, "refractive_index": 2.49, "principal_refractive_indices": [2.394, 2.536, 2.547], "birefringence": 0.153, "reflectance_below_the_gap": 0.183, "electronic_polarisability_Å3_per_formula_unit": 25.0, "electronic_permittivity_tensor": [[6.49, 0, 0], [0, 5.73, 0], [0, 0, 6.43]], "born_charges_e": [{"site": "Ba", "mean": 2.88, "tensor": [[2.75, 0, 0], [0, 3.41, 0], [0, 0, 2.49]]}, {"site": "La", "mean": 3.89, "tensor": [[4.37, 0, 0], [0, 2.55, 0.32], [0, 0.55, 4.73]]}, {"site": "Cu", "mean": 0.55, "tensor": [[0.72, 0, 0], [0, 0.48, 0], [0, 0, 0.45]]}, {"site": "Se1", "mean": -2.47, "tensor": [[-2.22, 0, 0], [0, -2.01, 0], [0, 0, -3.18]]}, {"site": "Se2", "mean": -2.43, "tensor": [[-2.81, 0, 0], [0, -2.22, 0.3], [0, 0.5, -2.25]]}]}, "ground_state": {"method": "r²SCAN+rVV10", "program": "dft", "energy_above_hull_meV_per_atom": 0, "magnetic_order": "none"}, "notes_on_the_results": {"notes": ["Those differ slightly, which adds to the error of any difference between the runs, and can by itself fail a check.", "The field's k-mesh was a little too coarse. So HSE06's response is corrected by two thirds of the change that r²SCAN shows from that mesh to a converged one, since HSE06's electronic permittivity changed by about that share in our tests. Uncorrected, the mean electronic permittivity is 6.09.", "Where the gap without exact exchange is narrow or closed, as it is here, HSE06's electronic permittivity can be far off."]}, "run_times": {"this_property": ["HSE06 single point (12 atoms, 16 k-points): 21 s on 16 vCPUs (Intel Xeon).", "HSE06 DFPT permittivity and Born charges with their ground state (12 atoms, 16 k-points): 25 min on 16 vCPUs (Intel Xeon).", "r²SCAN DFPT permittivity and Born charges with their ground state (12 atoms, 16 k-points): 8.5 min on 4 vCPUs (Intel Xeon).", "r²SCAN DFPT permittivity and Born charges with their ground state (12 atoms, 81 k-points, further k-points of its own for the field's response): 43 s on 16 vCPUs (AMD EPYC).", "Together these used 7.6 vCPU-hours."]}}